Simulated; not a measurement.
{"formula": "LuCoIr2B2", "space_group": "Cmmm", "property": "plasma frequency and Fermi velocity", "method": {"name": "r²SCAN", "program": "The DFT code and BoltzTraP2 26.3.1", "known_error": "In our tests on 28 metals, its plasma frequencies missed the measured ones by 13% in the median and were mostly too high, most of all in the magnets Fe and FeSn, at 1.7 and 2.6 times the measured."}, "notes": ["BoltzTraP2 interpolated the bands from 3091 irreducible k-points. The sums over the Fermi surface are at 300 K, without spin–orbit coupling. The plasma frequency is Drude's, unscreened. All electrons are taken to have one mean free path λ, which isn't calculated. Correlations that make electrons heavier are left out."], "structure": {"cell": {"a": 5.409, "b": 8.917, "c": 3.029}, "sites": [["Lu", "2a", 0, 0, 0], ["Co", "2c", 0.5, 0, 0.5], ["Ir", "4f", 0.25, 0.25, 0.5], ["B", "4i", 0, 0.3494, 0]], "relaxed_in": "r²SCAN", "starting_structure": "a calculated one, made by putting other elements into a structure from the Materials Project or the Crystallography Open Database and relaxing it with the learned potential PET-OMat"}, "values": {"plasma_frequency_eV": 3.5, "rms_fermi_velocity_1e5_m_per_s": 4.55, "resistivity_times_mean_free_path_1e-16_ohm_m2": 19.9, "lowest_plasma_frequency_eV": 2.46, "highest_plasma_frequency_eV": 4.26, "resistivity_times_mean_free_path_along_best_axis_1e-16_ohm_m2": 14.2, "resistivity_times_mean_free_path_along_worst_axis_1e-16_ohm_m2": 38.1}, "ground_state": {"method": "r²SCAN", "program": "dft", "energy_above_hull_meV_per_atom": 0, "magnetic_order": "none"}, "notes_on_the_results": {"notes": ["The plasma frequency is 4.26 eV along c, 3.55 along b and 2.46 along a, with a root mean square of 3.50. On their own k-mesh, these sums have 0.28 states per eV and atom at the Fermi level.", "The resistivity times λ is 14.2 × 10⁻¹⁶ Ω m² along c, 18.5 along b and 38.1 along a, with a harmonic mean of 19.9."]}, "run_times": {"this_property": ["r²SCAN single point with band energies, 5 runs (6 atoms, 540 k-points): from 21 s (bands at 176 k-points) to 32 s (bands at 443 k-points) on 4 vCPUs (Intel Xeon), summing to 2.3 min.", "r²SCAN single point with band energies, 3 runs (6 atoms, 540 k-points): from 11 s (bands at 1,183 k-points) to 27 s (bands at 1,545 k-points) on 16 vCPUs (Intel Xeon), summing to 63 s.", "BoltzTraP2, band interpolation and Boltzmann transport, 4 runs (6 atoms, 5 bands): from 7 s (176 irreducible k-points) to 69 s (3,091 irreducible k-points) on 4 vCPUs (Intel Xeon), summing to 93 s.", "Together these used 32 vCPU-minutes."]}}